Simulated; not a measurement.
{"formula": "GeSe", "space_group": "R3m", "property": "dielectric response", "method": {"name": "r²SCAN perturbation theory, at 0 K", "program": "dft", "known_error": "In our tests against measurements, in r²SCAN, electronic permittivities of main-group and closed-shell compounds were typically 4% too high (65 crystals), and static ones from 20 to 40 were 16% off (20, mostly measured at room temperature)."}, "notes": ["In our tests on crystals that have gaps under 1.5 eV and no Pb or Bi, the electronic permittivity was up to 40% off.", "The indices and the reflectance, at normal incidence, hold well below the gap and above the vibrations, and the polarisability is by Clausius and Mossotti's relation. A single permittivity is a mean over directions, and the single index and the reflectance follow from the mean electronic permittivity. The principal indices are listed lowest first, and the birefringence is their spread.", "Tensors have x along a and y in the plane of a and b, and a Born tensor is that of the atom at its site's listed position, with a row for each direction of the field.", "The listed frequencies are harmonic, at Γ and transverse, with each degenerate set given once. Stability away from Γ wasn't calculated.", "The static permittivity is for a cell that keeps its shape, so it leaves out any part from a piezoelectric strain."], "caution": "Some of these results are doubtful; see the notes after them.", "values": {"static_permittivity": 39.2, "electronic_permittivity": 20.2, "ionic_permittivity": 19.1, "refractive_index": 4.49, "principal_refractive_indices": [4.332, 4.566, 4.566], "birefringence": 0.233, "reflectance_below_the_gap": 0.404, "electronic_polarisability_Å3_per_formula_unit": 9.84, "static_permittivity_tensor": [[47.6, 0, 0], [0, 47.6, 0], [0, 0, 22.4]], "electronic_permittivity_tensor": [[20.8, 0, 0], [0, 20.8, 0], [0, 0, 18.8]], "born_charges_e": [{"site": "Ge", "mean": 3.37, "tensor": [[3.94, 0, 0], [0, 3.94, 0], [0, 0, 2.24]]}, {"site": "Se", "mean": -3.37, "tensor": [[-3.94, 0, 0], [0, -3.94, 0], [0, 0, -2.24]]}], "infrared_active_frequencies_cm-1": [126, 193], "permittivity_that_each_adds": [17.9, 1.22], "other_optical_frequencies_cm-1": [], "highest_polar_longitudinal_frequency_cm-1": 211}, "measured": ["Measured on GeSe (gamma, hexagonal layered, P63mc): highest zone-centre phonon 269 cm⁻¹ (Raman spectroscopy).", "Measured on GeSe (Pnma): refractive index 4.25 (at 589 nm)."], "structure": {"cell": {"a": 3.914, "c": 10.776}, "sites": [["Ge", "3a", 0, 0, 0], ["Se", "3a", 0, 0, 0.4569]], "relaxed_in": "r²SCAN", "starting_structure": "a calculated one from the Alexandria database"}, "ground_state": {"method": "r²SCAN", "program": "dft", "energy_above_hull_meV_per_atom": 68, "magnetic_order": "none"}, "notes_on_the_results": {"notes": ["The k-mesh may be coarse for the vibrations. It wasn't refined further, since a small error in their forces would change the static permittivity by under 4%.", "The least direct gap is only 0.67 eV in r²SCAN, whose gaps are usually too narrow, so the electronic permittivity and the figures that grow with it may be too large. In our tests r²SCAN's ε∞ was 7% above measurement in GaAs, but 29% in Cu₂O, whose band edge has d states.", "Of the 19.1 that the ions add to the mean permittivity, 17.9 comes from the vibration at 126 cm⁻¹ (kinetic energy 52% Ge and 48% Se). The polar vibrations' mean frequency, weighted by what each adds and taken over inverse squares, is 128 cm⁻¹.", "The lowest optical vibration's kinetic energy is 52% Ge and 48% Se, and the highest one's 52% Ge and 48% Se.", "The remaining notes are on the crystal's structure and ground state.", "Another structure of this formula, one from Alexandria in space group R-3m, lies 64 meV per atom below the crystal.", "Another structure of this formula, a measured one (COD 1528768) in space group Pnma, lies 31 meV per atom below the crystal.", "In r²SCAN, a gap as narrow as this crystal's is often half the real one, or less."]}, "run_times": {"this_property": ["r²SCAN DFPT Γ-point phonons, permittivity and Born charges with their ground state (2 atoms, 800 k-points, further k-points of its own for the field's response): 83 s on 4 vCPUs (Intel Xeon)."]}}